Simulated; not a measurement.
{"formula": "SbO(PO4)", "space_group": "C2/c", "property": "orbital make-up of the electronic states", "method": {"name": "r²SCAN, with Löwdin's projections of the states", "program": "our DFT code", "known_error": "In our tests on 61 crystals, our DFT code and VASP agreed within 0.05 eV on a centre and 1 point on a share nine times in ten, but another choice of orbitals often changes a share by 10 to 60% of itself, and typically moves a centre by 0.1 eV, or by 0.3 for an early metal's d and 0.7 for a metal's p."}, "notes": ["Our DFT code projects the states on free atoms' orbitals, made orthogonal by Löwdin's method, and our own script averages over energy, so counts and shares are approximate.", "A shell's centre is the mean energy of the middle 80% of its filled states, over all its element's atoms, and its marks are the means around their 10% and 90% points. Its count includes its share of the bonds, so a formally empty shell has one too.", "What a shell has below the lowest energy that is counted, as in the 2s bands of N, O and F, is left out, so its count can be short.", "Energies are from the valence-band top, and states are counted down to −12 eV, or −17 for Sb 5s. A shell may have gaps between its marks, so its centre is a mean and needn't be a level. Weight in a distant band can pull a mark far out, and the centre too.", "The shares of the highest filled and the lowest empty state are means over any states that are degenerate with them. Those within 0.3 eV can differ, since a flatter band nearby can outweigh that state.", "The rest of the states lies in shells that aren't named, such as most elements' outer s, or in no orbital, as between the atoms.", "These states are calculated without spin–orbit coupling, which would split Sb 5p.", "The remaining notes are on the crystal's structure and ground state.", "The gap in r²SCAN is typically 20 to 30% too narrow, by our tests."], "caution": "The crystal's structure or ground state is in some doubt; see the notes after the results.", "structure": {"cell": {"a": 6.793, "b": 8.09, "c": 7.059, "beta": 115.98}, "sites": [["Sb", "4a", 0, 0, 0], ["P", "4e", 0, 0.3322, 0.25], ["O", "4e", 0, 0.9097, 0.25], ["O", "8f", 0.0904, 0.2233, 0.1272], ["O", "8f", 0.1837, 0.4424, 0.4034]], "relaxed_in": "r²SCAN", "starting_structure": "a measured one from the Crystallography Open Database"}, "values": {"filled_shells": {"Sb 5s": {"electrons_per_atom": 0.7, "centre_eV": -8.99, "lower_mark_eV": -10.5, "upper_mark_eV": -4.3}, "Sb 5p": {"electrons_per_atom": 1.1, "centre_eV": -5.72, "lower_mark_eV": -8.5, "upper_mark_eV": -2.3}, "P 3p": {"electrons_per_atom": 1.1, "centre_eV": -5.26, "lower_mark_eV": -7.6, "upper_mark_eV": -2.5}, "O 2p": {"electrons_per_atom": 5.0, "centre_eV": -2.59, "lower_mark_eV": -7.1, "upper_mark_eV": -0.4}}, "shares_within_0.3_eV_of_the_valence_band_top_percent": {"O 2p": 97, "the rest": 2}, "shares_within_0.3_eV_of_the_conduction_band_bottom_percent": {"Sb 5s": 45, "O 2p": 28, "P 3p": 1, "Sb 5p": 1, "the rest": 25}, "shares_of_the_highest_filled_state_percent": {"O 2p": 99, "the rest": 1}, "shares_of_the_lowest_empty_state_percent": {"Sb 5s": 45, "O 2p": 27, "P 3p": 1, "the rest": 27}}, "ground_state": {"method": "r²SCAN", "program": "our DFT code", "energy_above_hull_meV_per_atom": 0, "magnetic_order": "none"}, "notes_on_the_results": {"notes": ["The remaining notes are on the crystal's structure and ground state.", "Learned potentials relaxed some other structures of this formula and put them higher, and DFT didn't calculate them, so one may still be lower."]}, "run_times": {"this_property": ["Our DFT code, r²SCAN single point with density of states (14 atoms, 100 k-points, 1,296-point k-mesh for the density of states): 12 s on 16 vCPUs (AMD EPYC)."]}}